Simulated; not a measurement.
{"formula": "HfPd3", "space_group": "R-3m", "property": "optical response and colour of a metal", "method": {"name": "r²SCAN", "program": "dft", "known_error": "In our tests on 21 metals, its reflectance near 633 nm missed the measured one by 4 percentage points in the median, but by 19 to 28 in copper, TiN and AuAl₂, and in an earlier test by 38 in VN."}, "notes": ["The spectrum is that of independent particles, without local fields or spin–orbit coupling. The free electrons' damping isn't calculated, but taken as 0.1 eV. The transitions between bands are smeared by 0.1 eV, and their lifetimes, which would smooth peaks and dips, are left out.", "A reflectance is a flat surface's at normal incidence, and the colour is that of its mirror reflection in daylight. They and ε are means over polarisations. The film is free-standing and has that mean ε, and the sunlight is AM1.5G. The sphere is far smaller than the wavelength, and a value for a range is a mean over photon energy.", "The lowest plasmon is taken as the first energy at which ε₁ rises through zero with an ε₂ under 2, or under 5 if that zero is sharp. The strongest peak of energy loss can lie far higher. Over 8 eV ε₁ often grazes zero, so the plasmon can be many eV wide, and another zero could have counted. Its energy hasn't been tested against measurement."], "values": {"unscreened_plasma_energy_of_free_electrons_eV": 3.14, "least_unscreened_plasma_energy_over_polarisations_eV": 2.97, "polarisation_of_plasmon_and_onset": "along c", "lowest_plasmon_eV": 10.39, "interband_onset_eV": null, "reflectance_percent": {"450 nm": 59, "550 nm": 56, "633 nm": 53, "650 nm": 52}, "permittivity_at_633_nm": {"ε1": 20, "ε2": 26}, "interband_ε2": {"0.5 eV": 8.7, "0.75 eV": 9.6, "1 eV": 15, "1.25 eV": 18, "1.5 eV": 23, "2 eV": 26, "3 eV": 25, "5 eV": 9.1}, "colour_CIELAB": {"L*": 79, "a*": -1, "b*": -3, "C*": 3}, "sunlight_absorbed_by_an_opaque_piece_percent": 47, "daylight_through_a_10_nm_film_percent": 13, "width_of_hyperbolic_range_eV": 0.0, "absorption_of_a_small_sphere_in_water_um2_per_um3": {"400 to 700 nm": 7.6, "700 to 1350 nm": 2.8}, "mean_interband_ε2_from_800_to_2500_nm": 15}, "structure": {"cell": {"a": 5.618, "c": 20.799}, "sites": [["Hf", "3a", 0, 0, 0], ["Hf", "6c", 0, 0, 0.2194], ["Pd", "9e", 0.5, 0, 0], ["Pd", "18h", 0.1643, 0.8357, 0.556]], "relaxed_in": "r²SCAN", "starting_structure": "a calculated one from the Alexandria database"}, "ground_state": {"method": "r²SCAN", "program": "dft", "energy_above_hull_meV_per_atom": 13, "magnetic_order": "none"}, "notes_on_the_results": {"notes": ["The free electrons' plasma energy is 3.14 eV (3.0 across c and 3.5 along c). The plasmon is given for light polarised along c, where the crystal conducts best. That polarisation's ε₁ first rises through zero at 0.56 eV, but with an ε₂ of 25 that is too damped to count as a plasmon. The lowest zero that is sharp, or has little loss, is the plasmon at 10.39 eV.", "Up to 8 eV, the mean ε₂ of the transitions between bands has a local peak of 33 at 2.4 eV. For light polarised along c, the ε₂ of the transitions between bands is already over 1 at 0.3 eV, the lowest energy that is looked at, so no onset is given. A clear window, in which it stays under 1 just above the plasmon, is looked for only where the plasmon lies under 5 eV.", "At 633 nm, depending on the polarisation, it reflects 55% across c and 49% along c, a contrast of 6 points.", "The absorption of a small sphere of it in water has no strong, clear peak between 0.5 and 5 eV, but rises to 59 μm² per μm³ by 5 eV. The sphere's plasmon needs ε₁ near −3.5 and a small ε₂.", "From 3.46 eV to 3.67 eV, ε₁ is negative for one polarisation and positive for another. But to count as hyperbolic it has to be larger in size than ε₂ in both, and no such range is 0.05 eV wide. Within that stretch it comes nearest at 3.56 eV, where ε is −5.2 + 19i across c and 0.48 + 16i along c.", "The remaining notes are on the crystal's structure and ground state.", "The crystal lies 13 meV per atom above another structure of this formula, a measured one (COD 1523506) in space group P6_3/mmc."]}, "run_times": {"this_property": ["r²SCAN single point with independent-particle optics (12 atoms, 320 k-points, 239 bands, k·p interpolation between the k-points): 4.6 min on 4 vCPUs (Intel Xeon)."]}}